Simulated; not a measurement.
{"material": "amorphous SiO₂/largely crystalline HfO₂ with an oxide layer of 75% Ba and 25% Dy", "family": "dipole layers between amorphous silica and largely crystalline hafnia", "design": {"dopant": "Ba", "codopant": "Dy", "share": 25}, "added_cations_1e14_per_cm2": {"Ba": 5.44, "Dy": 1.81}, "method": "Learned potentials made this structure. NEP89 quenched the two films, and PET-MAD relaxed them, and then, with every mass set to 25 u, melted the middle of the stack at 5000 K, held it at 3200 K for 4.5 ps, cooled it to 1400 K in 9 ps and then to 100 K, and relaxed it. r²SCAN in our DFT code at 500 eV (PAW, Γ point, dipole correction) then relaxed it for up to 12 steps, towards 0.12 eV/Å. Atoms tagged 0 stayed where the potentials put them, and those tagged 2 moved as one body. The undoped stacks' and crystalline oxides' values were calculated beforehand in our DFT code, with the same PAW files. A threshold shift is the vacuum step of a blank, which is the same stack with a layer of HfO₂, less this stack's. The learned potential is poor for open 4f shells, so it melted Y in place of Dy, and only the DFT relaxation tells the two apart. There Dy is trivalent, with its 4f electrons held in the core, so their levels are left out of the gap.", "check_against_measurements": "This method missed its check: for six elements, differences between mean shifts were 0.32 V off, where 0.25 was allowed and predicting no change gives 0.44. That supports a large change's direction, and not its size. The other quantities are unchecked. No measured shift was compared for Ba. Measured with Dy alone, in other stacks: about −0.25 V from a 1 nm cap, of which an unknown share reached the interface (Van Elshocht et al., Journal of Vacuum Science and Technology B 27, 209, 2009).", "limits": "There is no silicon channel, gate metal or fixed charge, and the layer was put at the interface by hand. The potentials have no explicit long-range electrostatics. PET-MAD's energies favour large dipoles more than r²SCAN's do, so it probably exaggerates differences between layers. The slab's free faces can set its gap. The melt's height is fixed by an assumed volume for each oxide, which the added thickness mostly repeats.", "note": "This is one small glass. Its step scatters from glass to glass by 0.6 to 1.2 V, depending on the layer, so only the mean of many is a prediction. A state's shares are as our DFT code divides it among the atoms, and another division would give other shares.", "caution": "Some of these results are doubtful; see the notes after them.", "zero_of_the_shifts": "The blank only adds HfO₂ to HfO₂, which should shift nothing, yet its vacuum step lies 0.26 ± 0.05 V from that of the stack with no layer, for an unknown cause. So the zero of these shifts is unsure by about that much, and those from the blank were mostly more negative than the measured ones.", "threshold_shift_of_all_cells_V": {"mean": -1.202, "standard_error": 0.08, "cells": 128, "mean_from_the_stack_with_no_layer": -0.937}, "r2SCAN": {"vacuum_step_hafnia_less_silica_eV": 0.254, "slab_gap_eV": 3.838, "highest_filled_state_shares": {"Si": 0.0, "O": 0.95, "Hf": 0.05, "Ba": 0.0, "Dy": 0.0}, "lowest_empty_state_shares": {"Si": 0.29, "O": 0.66, "Hf": 0.0, "Ba": 0.05, "Dy": 0.0}, "threshold_shift_V": -1.502, "largest_force_left_eV_per_angstrom": 0.07, "dopants": {"Ba": {"effective_coordination_number": 5.86, "oxygen_bond_angstrom": 2.744, "share_of_its_oxygens_on_Si": 0.47, "share_of_its_oxygens_on_Hf": 0.53}, "Dy": {"effective_coordination_number": 4.92, "oxygen_bond_angstrom": 2.245, "share_of_its_oxygens_on_Si": 0.6, "share_of_its_oxygens_on_Hf": 0.4}}, "Si_O_Si_bridges": 43, "oxygens_on_one_Si": 10, "O_O_bonds": 0}, "structure_from_the_learned_potentials": {"cell_angstrom": [10.5, 10.5, 30.0], "elements": "Si O O O O O O Si O Si O O Si O Si Si O O O O O O O Si O Si Si Si O Si O O Si O Si O O O Si Si O O O O O O Si Si O O O O O O Si Si O O O O O Si Si O O O O Si O Si O Si Hf O O Hf O O Hf Hf Hf O O Hf O O Hf O O O O O O Hf Hf O O Hf O O O O O O O O Hf O O Hf O O Hf Hf O O Hf O O O O O O Hf O Hf O O O Hf O O O Hf Hf Hf Hf O O O O O Hf Hf Ba Ba O O Dy O Ba Ba O O O O O Dy Ba Ba O", "tags": "11101010101011101001100101010110001111101001011000011100110100110100000121111222111222112121221211121112111222122122121122212111121221212121222211111111111111111", "positions_angstrom": [[4.632, 2.322, 13.548], [3.079, 7.9, 11.078], [3.445, 6.768, 13.236], [4.388, 4.452, 6.376], [1.299, 8.501, 12.745], [7.135, 4.186, 6.309], [10.412, 1.003, 12.322], [8.097, 5.47, 6.684], [4.571, 1.442, 12.118], [2.338, 1.19, 6.12], [6.557, 1.355, 10.099], [5.652, 2.505, 7.753], [5.652, 8.503, 9.896], [7.386, 6.773, 9.996], [8.755, 4.497, 11.618], [0.326, 8.301, 8.745], [8.627, 7.862, 12.232], [5.387, 7.601, 8.354], [7.51, 8.94, 7.287], [9.142, 0.809, 10.116], [0.854, 6.402, 14.158], [2.685, 3.723, 8.088], [7.8, 0.941, 7.878], [10.241, 1.758, 10.86], [9.202, 10.196, 5.732], [3.875, 0.61, 10.922], [0.176, 9.542, 6.063], [2.03, 7.464, 13.89], [9.549, 5.746, 5.984], [9.074, 0.602, 13.302], [9.532, 5.767, 10.957], [5.148, 8.707, 6.092], [6.307, 1.23, 8.525], [0.181, 9.492, 7.677], [1.934, 8.992, 11.321], [5.66, 3.561, 13.152], [9.497, 8.076, 9.624], [5.387, 7.399, 11.14], [7.341, 5.301, 9.37], [5.132, 10.328, 6.348], [8.476, 4.694, 13.17], [1.743, 5.409, 6.148], [5.978, 4.854, 8.59], [8.766, 1.875, 14.248], [0.517, 6.892, 7.955], [3.538, 1.853, 9.796], [4.231, 7.871, 12.237], [0.481, 6.482, 6.381], [0.49, 7.967, 5.595], [2.345, 2.781, 5.663], [3.814, 0.568, 5.803], [7.093, 9.333, 10.104], [1.281, 8.917, 9.856], [9.706, 3.213, 11.369], [2.765, 4.144, 6.518], [6.256, 7.944, 7.023], [7.422, 4.276, 10.637], [4.658, 9.12, 13.065], [8.501, 5.274, 8.26], [4.643, 9.81, 10.252], [6.557, 0.323, 5.685], [7.849, 10.387, 6.616], [7.681, 0.262, 10.673], [2.449, 0.029, 11.429], [1.267, 0.123, 5.491], [0.983, 2.225, 9.874], [5.297, 0.058, 7.974], [2.272, 2.344, 8.834], [1.971, 1.234, 7.704], [5.749, 4.013, 7.199], [7.004, 6.656, 6.404], [8.782, 7.244, 10.796], [10.086, 2.24, 24.074], [2.248, 0.242, 20.676], [8.382, 5.906, 18.204], [9.659, 7.697, 18.04], [5.986, 5.96, 19.216], [3.688, 3.988, 24.501], [2.246, 7.487, 22.979], [4.836, 5.737, 24.067], [9.838, 4.206, 17.853], [0.258, 9.45, 18.486], [1.127, 0.606, 16.236], [10.084, 5.739, 24.083], [6.086, 5.738, 22.482], [6.128, 0.487, 24.448], [8.604, 2.277, 20.311], [0.947, 3.054, 18.266], [8.936, 7.49, 24.509], [10.219, 7.432, 20.065], [8.94, 0.496, 24.509], [7.642, 0.574, 20.831], [8.937, 3.988, 24.504], [4.835, 9.234, 24.073], [6.849, 9.385, 19.985], [0.836, 9.232, 22.497], [3.598, 10.392, 17.105], [7.908, 5.757, 20.188], [9.423, 3.958, 15.974], [0.879, 3.99, 24.447], [0.461, 5.951, 18.124], [5.867, 0.296, 18.863], [4.917, 7.338, 17.157], [3.364, 9.236, 22.685], [7.522, 7.563, 20.886], [2.628, 8.699, 18.707], [1.712, 9.363, 16.764], [8.615, 2.24, 22.685], [0.88, 0.489, 24.447], [7.501, 7.489, 22.976], [7.694, 7.284, 15.744], [3.688, 7.487, 24.5], [10.087, 9.238, 24.084], [1.125, 5.734, 20.096], [8.614, 9.241, 22.698], [3.36, 5.738, 22.684], [4.157, 7.154, 18.959], [0.842, 2.238, 22.492], [7.356, 3.927, 20.864], [2.028, 3.947, 20.874], [0.834, 5.742, 22.495], [3.366, 2.236, 22.69], [6.129, 3.994, 24.448], [1.523, 2.207, 20.008], [3.688, 0.485, 24.504], [1.102, 9.027, 20.276], [10.264, 1.294, 20.126], [9.76, 4.553, 20.112], [7.956, 8.77, 18.429], [7.502, 0.49, 22.981], [2.163, 7.421, 20.874], [8.613, 5.74, 22.694], [6.128, 7.484, 24.443], [6.627, 6.25, 17.053], [7.499, 3.99, 22.975], [3.955, 10.453, 19.051], [4.835, 2.237, 24.08], [4.916, 8.73, 19.982], [6.089, 2.244, 22.497], [6.258, 4.571, 16.25], [0.878, 7.49, 24.457], [6.089, 9.233, 22.49], [2.25, 3.987, 22.975], [2.251, 0.486, 22.976], [4.757, 3.809, 20.341], [3.099, 2.351, 16.495], [7.8, 0.363, 12.267], [3.145, 2.904, 13.841], [9.358, 7.669, 14.304], [2.999, 5.601, 19.172], [0.529, 3.71, 13.975], [9.207, 0.64, 16.796], [8.462, 2.726, 18.424], [10.431, 8.27, 16.3], [9.249, 9.847, 14.269], [5.348, 1.624, 14.824], [3.378, 1.923, 19.139], [7.31, 3.508, 14.688], [4.555, 4.507, 11.246], [5.368, 9.445, 15.366], [2.483, 8.374, 15.16]]}, "structure_after_r2SCAN": {"cell_angstrom": [10.5, 10.5, 30.0], "elements": "Si O O O O O O Si O Si O O Si O Si Si O O O O O O O Si O Si Si Si O Si O O Si O Si O O O Si Si O O O O O O Si Si O O O O O O Si Si O O O O O Si Si O O O O Si O Si O Si Hf O O Hf O O Hf Hf Hf O O Hf O O Hf O O O O O O Hf Hf O O Hf O O O O O O O O Hf O O Hf O O Hf Hf O O Hf O O O O O O Hf O Hf O O O Hf O O O Hf Hf Hf Hf O O O O O Hf Hf Ba Ba O O Dy O Ba Ba O O O O O Dy Ba Ba O", "tags": "11101010101011101001100101010110001111101001011000011100110100110100000121111222111222112121221211121112111222122122121122212111121221212121222211111111111111111", "positions_angstrom": [[4.876, 2.221, 13.39], [3.1, 7.874, 10.99], [3.519, 6.56, 13.026], [4.388, 4.452, 6.376], [1.367, 8.356, 12.727], [7.135, 4.186, 6.309], [10.448, 0.883, 12.231], [8.097, 5.47, 6.684], [4.722, 1.276, 12.032], [2.338, 1.19, 6.12], [6.58, 1.336, 10.089], [5.652, 2.505, 7.753], [5.658, 8.475, 9.86], [7.4, 6.742, 9.976], [8.817, 4.461, 11.565], [0.326, 8.301, 8.745], [8.674, 7.827, 12.149], [5.387, 7.601, 8.354], [7.51, 8.94, 7.287], [9.146, 0.754, 10.052], [0.971, 6.142, 13.961], [2.685, 3.723, 8.088], [7.8, 0.941, 7.878], [10.242, 1.687, 10.807], [9.202, 10.196, 5.732], [3.893, 0.543, 10.879], [0.176, 9.542, 6.063], [2.133, 7.223, 13.77], [9.549, 5.746, 5.984], [9.135, 0.462, 13.234], [9.584, 5.721, 10.864], [5.148, 8.707, 6.092], [6.307, 1.23, 8.525], [0.181, 9.492, 7.677], [1.956, 8.942, 11.32], [5.958, 3.39, 12.972], [9.467, 8.067, 9.556], [5.413, 7.344, 11.063], [7.343, 5.27, 9.371], [5.132, 10.328, 6.348], [8.611, 4.688, 13.119], [1.743, 5.409, 6.148], [5.978, 4.854, 8.59], [8.907, 1.732, 14.197], [0.517, 6.892, 7.955], [3.525, 1.814, 9.79], [4.258, 7.78, 12.146], [0.481, 6.482, 6.381], [0.49, 7.967, 5.595], [2.345, 2.781, 5.663], [3.814, 0.568, 5.803], [7.086, 9.308, 10.059], [1.243, 8.92, 9.881], [9.714, 3.133, 11.336], [2.765, 4.144, 6.518], [6.256, 7.944, 7.023], [7.466, 4.241, 10.617], [4.662, 8.988, 13.028], [8.501, 5.274, 8.26], [4.63, 9.756, 10.18], [6.557, 0.323, 5.685], [7.849, 10.387, 6.616], [7.69, 0.22, 10.632], [2.483, -0.026, 11.445], [1.267, 0.123, 5.491], [0.98, 2.21, 9.848], [5.297, 0.058, 7.974], [2.272, 2.344, 8.834], [1.971, 1.234, 7.704], [5.749, 4.013, 7.199], [7.004, 6.656, 6.404], [8.812, 7.193, 10.73], [10.496, 2.037, 23.75], [2.627, 0.062, 20.371], [8.68, 5.733, 17.966], [9.993, 7.495, 17.827], [6.277, 5.81, 19.021], [4.098, 3.786, 24.177], [2.656, 7.285, 22.655], [5.247, 5.534, 23.743], [10.13, 4.027, 17.61], [0.589, 9.266, 18.227], [1.365, 0.425, 15.941], [10.494, 5.536, 23.759], [6.496, 5.535, 22.158], [6.538, 0.284, 24.124], [8.96, 2.069, 20.03], [1.257, 2.873, 17.986], [9.346, 7.288, 24.185], [10.634, 7.24, 19.819], [9.35, 0.293, 24.185], [7.999, 0.36, 20.496], [9.347, 3.785, 24.18], [5.245, 9.032, 23.749], [7.156, 9.179, 19.706], [1.246, 9.03, 22.173], [3.863, 10.231, 16.782], [8.241, 5.559, 19.943], [9.618, 3.897, 15.746], [1.289, 3.788, 24.123], [0.772, 5.759, 17.836], [6.221, 0.057, 18.47], [5.206, 7.237, 16.994], [3.774, 9.033, 22.361], [7.911, 7.39, 20.574], [2.96, 8.541, 18.414], [1.98, 9.21, 16.518], [9.025, 2.038, 22.361], [1.29, 0.287, 24.123], [7.911, 7.287, 22.652], [7.828, 7.085, 15.475], [4.098, 7.285, 24.176], [10.497, 9.036, 23.76], [1.497, 5.521, 19.796], [9.024, 9.039, 22.374], [3.77, 5.535, 22.36], [4.435, 6.981, 18.781], [1.253, 2.036, 22.168], [7.712, 3.712, 20.552], [2.406, 3.745, 20.558], [1.244, 5.54, 22.171], [3.777, 2.034, 22.366], [6.539, 3.792, 24.124], [1.879, 2.007, 19.712], [4.099, 0.283, 24.18], [1.499, 8.833, 19.984], [10.622, 1.097, 19.819], [10.104, 4.362, 19.825], [8.27, 8.557, 18.147], [7.912, 0.288, 22.657], [2.619, 7.21, 20.532], [9.023, 5.538, 22.37], [6.538, 7.281, 24.119], [6.871, 6.1, 16.889], [7.909, 3.788, 22.651], [4.305, 10.275, 18.706], [5.245, 2.035, 23.756], [5.223, 8.597, 19.738], [6.499, 2.041, 22.173], [6.417, 4.402, 16.166], [1.288, 7.287, 24.133], [6.499, 9.031, 22.166], [2.66, 3.784, 22.651], [2.661, 0.284, 22.652], [5.13, 3.6, 20.008], [3.326, 2.228, 16.241], [7.832, 0.297, 12.224], [3.419, 2.935, 13.574], [9.505, 7.473, 14.151], [3.319, 5.375, 18.821], [0.671, 3.486, 13.83], [9.435, 0.363, 16.664], [8.781, 2.523, 18.15], [10.638, 8.109, 16.058], [9.271, 9.679, 14.162], [5.512, 1.525, 14.696], [3.727, 1.739, 18.811], [7.512, 3.406, 14.601], [4.527, 4.488, 11.36], [5.765, 9.322, 15.192], [2.68, 8.045, 15.035]]}, "notes_on_the_results": {"known_limit": "Where our DFT code holds a lanthanide's 4f shell in the core, it uses pslibrary's PAW files with an added f projector. That projector was set by agreement with VASP, so a repeat in VASP isn't wholly independent. "}, "run_times": ["melt and quench of 2 cells with the learned potential PET-MAD, 64 runs (161 atoms): 2,192 to 5,043 s each on 4 vCPUs (AMD EPYC, Intel Xeon).", "r²SCAN relaxation in our DFT code, 128 runs (161 atoms): 113 to 1,314 s each on 16 vCPUs (AMD EPYC, Intel Xeon).", "HSE06 single point in our DFT code, 4 runs (161 atoms): 537 to 1,134 s each on 16 vCPUs (AMD EPYC, Intel Xeon)."]}